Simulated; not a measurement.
{"material": "amorphous Si₆₇La₃₃ oxynitride with 55% N", "family": "silicate glasses and oxynitrides", "design": {"base": "Si", "second": "La", "second_percent": 33, "third": null, "third_percent": 0, "fourth": null, "fourth_percent": 0, "nitrogen": 55}, "nominal_atomic_percent": {"La": 13.53, "N": 32.45, "O": 26.55, "Si": 27.47}, "method": "One cell of this glass, which learned potentials quenched from the melt and DFT then relaxed. One cell's values scatter about the glass's. Springs kept the hot anions from pairing. So fast a quench leaves more disorder than a real glass has, and the composition may really crystallise or unmix. VASP then calculated the cells in r²SCAN+rVV10 at one k-point, without spin. A cell counts as relaxed if no force is over 0.15 eV/Å. A learned potential proposes how the ions follow a strain or a field, and directions in which it slides are pinned. That can leave one cell's modulus a fifth too high. The moduli are Voigt's averages, an upper bound. Neighbours are counted within 1.32 times the cation's usual distance to its three nearest anions, and their means are over the cations. The mean bond length averages each kind of bond's median. The formation energy is from the elements' crystals and molecules, whose runs had their own cutoff and k-meshes, with no correction. ε∞ and the Born charges are plain r²SCAN's. The spectrum is VASP's r²SCAN+U, with a U of 3 eV on La's 4f shell, in Dudarev's form. It is of independent electrons on a 2×2×2 mesh, with the empty bands raised by HSE06's shift from r²SCAN+U's levels. Tauc's line is fitted where α is 30,000 to 200,000 per cm, and no gap is given where it ends well below the cells' lowest transitions. The index is at 633 nm, from ε∞ in a finite field, with that spectrum's dispersion.", "check_against_measurements": {"summary": "Against measurements on dense films and bulk glasses of oxides and oxynitrides, this method's mean error, and its root-mean-square error in a change, were: density 1% low and 5% (45 cases); Young's modulus 18% low and 21% (29 cases); index 1% high and 3% (34 cases); dielectric constant κ 3% low and 37% (76 cases); Tauc gap 13% low and 23% (31 cases, and 1 with no value). Over amorphous materials of all sorts, they were 1% high and 2% for 50 bond lengths, and 1% high and 13% for 53 coordination numbers. No formation energy or thermal conductivity was compared. Those cases had no U on La, so the Tauc gap and the index with it haven't been compared with measurements.", "properties": {"density": {"bar": "met", "least_change_taken_as_resolved": "12%"}, "Young's modulus": {"bar": "missed, with an error in a change of 21% (23% among films), against a bar of 11% and 64% for predicting no change", "least_change_taken_as_resolved": "26%"}, "refractive index": {"bar": "missed, with an error in a change of 4.1% among films, against a bar of 3.5% and 19% for predicting no change", "least_change_taken_as_resolved": "7%"}, "dielectric constant κ": {"bar": "missed, with an error in a change of 37% (45% among films), against a bar of 15% and 90% for predicting no change", "least_change_taken_as_resolved": "45%"}, "Tauc gap": {"bar": "missed, with an error in a change of 23%, against a bar of 9% and 39% for predicting no change", "least_change_taken_as_resolved": "26%"}, "mean bond length": {"bar": "missed, with an error in a change of 2.7% among films, against a bar of 2% and 22% for predicting no change", "least_change_taken_as_resolved": "4%"}, "mean coordination number": {"bar": "missed, with an error in a change of 13% (15% among films), against a bar of 10% and 69% for predicting no change", "least_change_taken_as_resolved": "17%"}}}, "known_limit": "In the comparison with measurements, five of nine films with much La or Zr had a calculated κ of 1.6 to 1.8 times the measured one, though two of LaLuO₃ had a third too little. So a rise in κ that comes from adding either may not be real.", "atoms_in_the_cell": {"La": 13, "N": 33, "O": 26, "Si": 28}, "density_g_per_cm3": 4.29, "youngs_modulus_gpa": 137.219, "mean_coordination": 4.878, "mean_bond_length_angstrom": 2.075, "formation_energy_ev_per_atom": -2.154, "static_dielectric_constant": 13.424, "refractive_index": 2.014, "tauc_gap_ev": 3.91, "bulk_modulus_gpa": 107.729, "shear_modulus_gpa": 53.28, "electronic_dielectric_constant": 3.922, "hse06_gap_between_levels_at_gamma_ev": 3.906, "failures": [], "structure_from_the_learned_potential": {"cubic_cell_side_angstrom": 11.024, "positions_angstrom": {"La": [[9.359, 0.131, 3.458], [6.001, 5.796, 3.079], [5.745, 0.532, 7.337], [3.408, 0.908, 10.142], [3.865, 8.674, 0.687], [7.78, 6.66, 6.496], [0.72, 10.856, 6.574], [9.901, 1.024, 10.537], [6.94, 8.871, 9.431], [10.828, 4.899, 7.293], [10.058, 6.241, 3.155], [3.312, 3.783, 5.692], [3.785, 3.376, 1.646]], "N": [[5.699, 1.345, 0.628], [1.259, 6.935, 3.115], [9.273, 7.775, 9.684], [8.598, 7.713, 1.542], [4.891, 1.66, 5.463], [5.901, 7.434, 5.161], [9.269, 0.426, 6.199], [10.901, 9.959, 9.048], [7.456, 2.309, 7.502], [4.648, 9.59, 9.573], [2.451, 10.345, 8.247], [5.628, 4.523, 8.437], [2.267, 8.057, 9.48], [8.044, 9.443, 4.709], [5.803, 0.819, 3.265], [7.805, 4.434, 1.757], [3.382, 3.396, 10.123], [9.711, 3.163, 5.849], [3.974, 7.925, 7.228], [1.333, 4.524, 1.71], [9.813, 3.56, 3.357], [7.651, 2.284, 4.728], [0.542, 1.417, 4.379], [5.129, 9.835, 5.167], [0.65, 8.886, 5.141], [5.408, 4.756, 0.332], [1.101, 5.041, 9.903], [8.356, 1.632, 1.773], [9.553, 8.79, 6.952], [7.435, 3.222, 10.101], [2.735, 6.645, 0.665], [1.904, 10.235, 0.036], [10.111, 6.408, 5.563]], "O": [[2.037, 0.945, 1.982], [0.992, 4.122, 5.131], [1.905, 3.65, 7.719], [10.708, 10.857, 1.516], [2.974, 0.155, 4.314], [1.025, 2.187, 9.759], [0.303, 7.435, 7.71], [7.792, 5.895, 10.586], [5.362, 1.668, 9.168], [7.226, 9.825, 7.284], [6.191, 7.042, 8.184], [2.876, 2.666, 3.66], [3.233, 8.122, 4.49], [7.683, 0.464, 9.906], [10.296, 5.981, 0.588], [7.817, 5.112, 4.598], [5.475, 3.613, 3.653], [4.4, 5.569, 6.364], [3.732, 5.903, 9.2], [10.175, 3.369, 0.595], [8.385, 4.813, 7.871], [6.22, 8.522, 2.912], [6.169, 8.314, 0.501], [7.517, 10.321, 1.676], [3.617, 5.44, 2.895], [1.799, 9.469, 2.638]], "Si": [[6.467, 8.913, 4.505], [8.969, 3.236, 1.831], [4.619, 0.267, 4.457], [10.227, 8.476, 8.547], [1.718, 8.331, 3.901], [6.01, 2.231, 4.289], [4.823, 6.229, 7.785], [1.877, 3.528, 9.349], [2.305, 6.437, 10.088], [0.269, 4.669, 0.442], [7.1, 4.551, 0.206], [2.043, 1.322, 3.597], [4.661, 4.496, 9.842], [7.222, 3.763, 8.405], [6.609, 1.675, 10.242], [8.493, 9.939, 6.283], [3.505, 8.95, 8.486], [1.45, 9.619, 9.542], [6.774, 0.824, 1.794], [10.761, 7.823, 6.125], [1.264, 10.553, 1.534], [7.252, 8.692, 1.638], [10.983, 3.016, 4.603], [8.581, 3.704, 4.582], [8.522, 1.948, 6.288], [2.21, 5.928, 2.148], [4.416, 8.219, 5.619], [8.998, 6.885, 0.059]]}}, "structure_relaxed_by_dft": {"cubic_cell_side_angstrom": 11.034, "positions_angstrom": {"La": [[9.333, 0.196, 3.472], [5.989, 5.803, 3.089], [5.839, 0.493, 7.351], [3.446, 0.888, 10.105], [3.822, 8.655, 0.682], [7.805, 6.704, 6.545], [0.686, 10.843, 6.612], [9.911, 1.012, 10.567], [6.931, 8.89, 9.492], [10.856, 4.922, 7.286], [10.085, 6.24, 3.137], [3.33, 3.834, 5.662], [3.783, 3.352, 1.658]], "N": [[5.687, 1.359, 0.611], [1.266, 6.944, 3.115], [9.254, 7.718, 9.602], [8.611, 7.745, 1.484], [4.891, 1.646, 5.504], [5.935, 7.439, 5.182], [9.232, 0.443, 6.218], [10.892, 9.954, 9.103], [7.47, 2.336, 7.53], [4.66, 9.618, 9.551], [2.431, 10.344, 8.253], [5.632, 4.558, 8.466], [2.275, 8.074, 9.51], [8.077, 9.451, 4.701], [5.794, 0.837, 3.275], [7.798, 4.446, 1.768], [3.369, 3.38, 10.129], [9.716, 3.179, 5.85], [3.958, 7.917, 7.233], [1.294, 4.529, 1.724], [9.812, 3.543, 3.353], [7.639, 2.312, 4.75], [0.534, 1.411, 4.412], [5.154, 9.835, 5.183], [0.702, 8.905, 5.122], [5.394, 4.75, 0.347], [1.092, 5.033, 9.901], [8.336, 1.642, 1.758], [9.66, 8.848, 6.924], [7.432, 3.235, 10.115], [2.721, 6.622, 0.66], [1.906, 10.271, 0.039], [10.139, 6.43, 5.548]], "O": [[2.021, 0.948, 2.014], [0.994, 4.129, 5.128], [1.941, 3.664, 7.707], [10.716, 10.834, 1.565], [2.978, 0.137, 4.334], [0.96, 2.196, 9.707], [0.345, 7.443, 7.698], [7.777, 5.897, 10.594], [5.385, 1.677, 9.14], [7.27, 9.721, 7.285], [6.19, 7.077, 8.209], [2.88, 2.653, 3.679], [3.273, 8.108, 4.475], [7.686, 0.463, 9.905], [10.292, 5.987, 0.559], [7.837, 5.152, 4.598], [5.451, 3.629, 3.703], [4.445, 5.587, 6.366], [3.729, 5.909, 9.219], [10.165, 3.367, 0.586], [8.398, 4.833, 7.875], [6.251, 8.508, 2.931], [6.124, 8.287, 0.535], [7.485, 10.333, 1.668], [3.61, 5.432, 2.897], [1.865, 9.46, 2.612]], "Si": [[6.494, 8.914, 4.52], [8.961, 3.244, 1.825], [4.624, 0.261, 4.488], [10.254, 8.474, 8.539], [1.756, 8.336, 3.89], [5.994, 2.238, 4.322], [4.839, 6.224, 7.814], [1.868, 3.523, 9.34], [2.292, 6.437, 10.093], [0.256, 4.669, 0.431], [7.087, 4.558, 0.215], [2.037, 1.309, 3.634], [4.647, 4.494, 9.862], [7.227, 3.789, 8.422], [6.616, 1.69, 10.243], [8.529, 9.935, 6.279], [3.502, 8.958, 8.48], [1.446, 9.637, 9.566], [6.756, 0.836, 1.79], [10.825, 7.838, 6.096], [1.275, 10.56, 1.544], [7.248, 8.696, 1.636], [10.986, 3.019, 4.608], [8.579, 3.726, 4.579], [8.52, 1.982, 6.303], [2.197, 5.919, 2.145], [4.436, 8.201, 5.63], [8.998, 6.887, 0.019]]}}, "run_times": ["melt and quench on the learned potential PET-MAD-S 1.6 (with VASP's single points, to correct its pressure), 6 runs (100 to 105 atoms): 3,263 to 3,988 s each on 4 vCPUs (Intel Xeon).", "r²SCAN+rVV10 relaxation in VASP, 6 runs (100 to 105 atoms): 501 to 18,382 s each on 16 vCPUs (AMD EPYC, Intel Xeon).", "r²SCAN response to a field in VASP, 3 runs (100 to 105 atoms): 1,662 to 3,136 s each on 16 vCPUs (AMD EPYC, Intel Xeon).", "r²SCAN+rVV10 force constants in VASP, 3 runs (100 to 105 atoms): 561 to 1,096 s each on 16 vCPUs (AMD EPYC).", "r²SCAN+rVV10 elastic constants in VASP, 6 runs (100 to 105 atoms): 930 to 5,457 s each on 16 vCPUs (AMD EPYC, Intel Xeon).", "HSE06 levels in VASP, 4 runs (100 to 105 atoms): 200 to 1,364 s each on 16 vCPUs (AMD EPYC).", "r²SCAN response to a field in VASP, with no result: 292 s on 16 vCPUs (Intel Xeon).", "r²SCAN+U levels in VASP, 4 runs (100 to 105 atoms): 169 to 254 s each on 4 vCPUs (AMD EPYC).", "r²SCAN+U optical spectrum in VASP, 4 runs (100 to 105 atoms): 673 to 1,274 s each on 16 vCPUs (AMD EPYC, Intel Xeon)."]}